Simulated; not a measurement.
{"formula": "Y2Ni2Zn15", "space_group": "R-3m", "property": "electric field gradients and quadrupole couplings", "method": {"name": "r²SCAN", "program": "our DFT code", "known_error": "In our tests on 74 crystals, 83 quadrupole couplings of various elements lay typically 10% from the measured ones, and within 25% four times in five, though small ones can be far off."}, "notes": ["The gradients are for atoms at rest. Vzz is the tensor's principal value of largest size. A coupling is the size of eQVzz/h, for the isotope's tabulated quadrupole moment Q (Stone, IAEA, INDC(NDS)-0833, 2021). A site's number counts its element's sites in the structure's order.", "The gradient at Ni is less sure than the known error says. In our repeats of gradients over 0.3 × 10²¹ V/m² that passed our other checks, our DFT code's and VASP's sizes differed by over a quarter at 17 of 48 sites of Ni and 12 of 44 of Ir, against 4% of all others."], "caution": "Some of these results are doubtful; see the notes after them.", "values": {"sites": {"Y": {"Vzz_1e21_V_per_m2": -1.31, "asymmetry": 0.0}, "Ni": {"Vzz_1e21_V_per_m2": -2.05, "asymmetry": 0.0, "isotope": "61Ni", "quadrupole_coupling_size_MHz": 8.03, "highest_NQR_line_MHz": 4.02}, "Zn1": {"Vzz_1e21_V_per_m2": 2.16, "asymmetry": 0.76, "Vzz_axis": "at right angles to c", "isotope": "67Zn", "quadrupole_coupling_size_MHz": 6.36, "highest_NQR_line_MHz": 1.75}, "Zn2": {"Vzz_1e21_V_per_m2": -2.2, "asymmetry": 0.17, "Vzz_axis": "at 37° to its shortest bond (to Zn)", "isotope": "67Zn", "quadrupole_coupling_size_MHz": 6.49, "highest_NQR_line_MHz": 1.94}, "Zn3": {"Vzz_1e21_V_per_m2": 1.73, "asymmetry": 0.45, "Vzz_axis": "along c", "isotope": "67Zn", "quadrupole_coupling_size_MHz": 5.1, "highest_NQR_line_MHz": 1.48}}}, "structure": {"cell": {"a": 8.768, "c": 12.843}, "sites": [["Y", "6c", 0, 0, 0.3333], ["Ni", "6c", 0, 0, 0.1014], ["Zn", "9d", 0.5, 0, 0.5], ["Zn", "18f", 0.2837, 0, 0], ["Zn", "18h", 0.1659, 0.8341, 0.4851]], "relaxed_in": "r²SCAN", "starting_structure": "a calculated one from the Alexandria database"}, "ground_state": {"method": "r²SCAN", "program": "our DFT code", "energy_above_hull_meV_per_atom": 58, "magnetic_order": "none"}, "notes_on_the_results": {"notes": ["At Y and Ni, a coarser mesh of k-points may change the gradient by up to a quarter, or by 0.04 × 10²¹ V/m² where it is small."]}, "run_times": {"this_property": ["Our DFT code, r²SCAN single point with electric field gradients, 2 runs (19 atoms): 10 s (400 k-points) and 25 s (704 k-points) on 16 vCPUs (AMD EPYC)."]}}